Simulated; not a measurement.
{"formula": "Ba2CrWO6", "space_group": "I4/mmm", "property": "dielectric response", "method": {"name": "r²SCAN+U (U = 1 eV on Cr and 3 eV on W) finite displacements for the vibrations and the Born charges, by forces and Berry phases, and HSE06 perturbation theory for the electronic permittivity, at 0 K, in its magnetic order and averaged over that order's domains", "program": "dft", "known_error": "In our tests of this method on magnetic insulators in which HSE06 gave a value, most of them with a U, the electronic permittivity was typically 5% from the measured one (12 crystals, whose mean errors reached 10%), and the static one typically 7% (15, many measured at room temperature, whose mean errors reached 21%)."}, "notes": ["Perturbation theory here doesn't take r²SCAN with spin, so the electronic permittivity is HSE06's, on the same structure.", "The indices and the reflectance, at normal incidence, hold well below the gap and above the vibrations, and the polarisability is by Clausius and Mossotti's relation. A single permittivity is a mean over directions, and the single index and the reflectance follow from the mean electronic permittivity. The principal indices are listed lowest first, and the birefringence is their spread.", "Tensors have x along a and y in the plane of a and b, and a Born tensor is that of the atom at its site's listed position, with a row for each direction of the field. An element's sites are numbered in the structure's order.", "The listed frequencies are harmonic, at Γ and transverse, with each degenerate set given once. Stability away from Γ wasn't calculated.", "The values leave out spin–orbit coupling.", "The remaining notes are on the crystal's structure and ground state.", "In our tests on oxides, the gap in r²SCAN with a U missed measured ones by 0.5 eV on average, and was about as often too wide as too narrow.", "r²SCAN+U can choose the wrong magnetic order, or give one to a crystal that really has none."], "caution": "Some of these results are doubtful; see the notes after them.", "values": {"static_permittivity": 24.1, "electronic_permittivity": 4.81, "ionic_permittivity": 19.3, "refractive_index": 2.19, "principal_refractive_indices": [2.127, 2.227, 2.227], "birefringence": 0.101, "reflectance_below_the_gap": 0.14, "electronic_polarisability_Å3_per_formula_unit": 18.5, "static_permittivity_tensor": [[21.0, 0, 0], [0, 21.0, 0], [0, 0, 30.2]], "electronic_permittivity_tensor": [[4.96, 0, 0], [0, 4.96, 0], [0, 0, 4.52]], "born_charges_e": [{"site": "Ba", "mean": 2.85, "tensor": [[2.81, 0, 0], [0, 2.81, 0], [0, 0, 2.91]]}, {"site": "Cr", "mean": 2.42, "tensor": [[2.52, 0, 0], [0, 2.52, 0], [0, 0, 2.21]]}, {"site": "W", "mean": 7.83, "tensor": [[8.14, 0, 0], [0, 8.14, 0], [0, 0, 7.21]]}, {"site": "O1", "mean": -2.77, "tensor": [[-2.05, 0, 0], [0, -2.05, 0], [0, 0, -4.21]]}, {"site": "O2", "mean": -2.6, "tensor": [[-3.05, -1.4, 0], [-1.4, -3.05, 0], [0, 0, -1.7]]}], "infrared_active_frequencies_cm-1": [109, 121, 166, 212, 295, 317, 323, 546, 594], "permittivity_that_each_adds": [5.46, 2.45, 1.01, 3.57, 1.62, 1.91, 1.57, 0.51, 1.15], "other_optical_frequencies_cm-1": [84, 91, 96, 133, 256, 409, 437, 577, 606, 804], "highest_polar_longitudinal_frequency_cm-1": 735}, "structure": {"cell": {"a": 5.611, "c": 8.773}, "sites": [["Ba", "4d", 0, 0.5, 0.25], ["Cr", "2a", 0, 0, 0], ["W", "2b", 0, 0, 0.5], ["O", "4e", 0, 0, 0.2809], ["O", "8h", 0.2566, 0.2566, 0]], "relaxed_in": "r²SCAN+U (U = 1 eV on Cr and 3 eV on W)", "starting_structure": "a calculated one from the Alexandria database"}, "ground_state": {"method": "r²SCAN+U", "program": "dft", "energy_above_hull_meV_per_atom": 55, "magnetic_order": "antiferromagnetic"}, "notes_on_the_results": {"notes": ["Of the 19.3 that the ions add to the mean permittivity, 5.46 comes from the vibration at 109 cm⁻¹ (kinetic energy 50% Ba, 26% W and 24% O), 3.57 from that at 212 cm⁻¹ (89% O and 10% Cr) and 2.45 from that at 121 cm⁻¹ (54% Ba, 26% W and 12% O). The polar vibrations' mean frequency, weighted by what each adds and taken over inverse squares, is 155 cm⁻¹.", "The lowest optical vibration's kinetic energy is 100% O, and the highest one's 100% O.", "Where the gap without exact exchange is narrow or closed, as it is here, HSE06's electronic permittivity can be far off.", "The structure's symmetry forbids piezoelectricity.", "For comparison, the crystal was relaxed again and calculated wholly in PBEsol, with a U of 2.8 eV on Cr and 6.2 eV on W. Its volume there is 1.8% smaller. Its gap on the k-mesh is then 0.99 eV. That gives a mean electronic permittivity of 5.72 and a static one of 27.2, with the lowest vibration at 47 cm⁻¹. That relaxation, and any run in PBEsol with phonons or Berry phases, count in this record's times, but not in its values.", "The remaining notes are on the crystal's structure and ground state.", "The lowest calculated mixture of competing phases rests on the fitted energy of W, with which that metal's compounds are usually off by 0.1 eV for each of its atoms, and seldom by over 0.3. Alloys and other metal-rich compounds of W are left out in r²SCAN+U, and one of them might lower the mixture."]}, "run_times": {"this_property": ["r²SCAN+U finite-difference Γ-point phonons with their ground state (20 atoms, 96 k-points, spin-polarised): 11 min on 16 vCPUs (Intel Xeon).", "r²SCAN+U single point with Berry-phase polarisation, 16 runs (20 atoms, 245 k-points, spin-polarised): 12 s to 2.7 min each on 16 vCPUs, summing to 15 min.", "HSE06 single point (20 atoms, 32 k-points, spin-polarised): 4.9 min on 16 vCPUs (Intel Xeon).", "HSE06 DFPT permittivity and Born charges with their ground state (20 atoms, 32 k-points, further k-points of its own for the field's response, spin-polarised): 6.8 min on 32 vCPUs (Intel Xeon).", "PBEsol+U single point, 5 runs (20 atoms, spin-polarised): from 13 s (32 k-points, light settings) to 36 s (150 k-points) on 4 vCPUs (AMD EPYC), summing to 94 s.", "PBEsol+U single point (20 atoms, 256 k-points, spin-polarised): 13 s on 16 vCPUs (AMD EPYC).", "PBEsol+U search for the lowest filling of the orbitals, 2 runs (20 atoms, 8 k-points, spin-polarised, light settings): 7 to 8 s each on 4 vCPUs (AMD EPYC).", "PBEsol+U relaxation, 2 runs (20 atoms, spin-polarised): 10 s (32 k-points, 5 steps) and 10 s (72 k-points, 2 steps) on 16 vCPUs (AMD EPYC).", "PBEsol+U single point with band energies, 3 runs (20 atoms, 150 k-points, spin-polarised): from 13 s (bands at 27 k-points) to 29 s (bands at 96 k-points) on 16 vCPUs (AMD EPYC), summing to 56 s.", "PBEsol+U DFPT Γ-point phonons, permittivity and Born charges with their ground state (20 atoms, 96 k-points, further k-points of its own for the field's response, spin-polarised): 3.5 min on 16 vCPUs (Intel Xeon).", "Together these used 13 vCPU-hours."]}}